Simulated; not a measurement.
{"formula": "Sc3Fe2Zn", "space_group": "P4/mmm", "property": "optical response and colour of a metal", "method": {"name": "r²SCAN", "program": "dft", "known_error": "In our tests on 21 metals, its reflectance near 633 nm missed the measured one by 4 percentage points in the median, but by 19 to 28 in copper, TiN and AuAl₂, and in an earlier test by 38 in VN."}, "notes": ["The spectrum is that of independent particles, without local fields or spin–orbit coupling. The free electrons' damping isn't calculated, but taken as 0.1 eV. The transitions between bands are smeared by 0.1 eV, and their lifetimes, which would smooth peaks and dips, are left out.", "A reflectance is a flat surface's at normal incidence, and the colour is that of its mirror reflection in daylight. They and ε are means over polarisations. The film is free-standing and has that mean ε, and the sunlight is AM1.5G. The sphere is far smaller than the wavelength, and a value for a range is a mean over photon energy.", "These are the figures of the magnetic order that is given, and can change much with that order. The plasma energy and colour can be far off if the moments are false.", "The lowest plasmon is taken as the first energy at which ε₁ rises through zero with an ε₂ under 2, or under 5 if that zero is sharp. The strongest peak of energy loss can lie far higher. Over 8 eV ε₁ often grazes zero, so the plasmon can be many eV wide, and another zero could have counted. Its energy hasn't been tested against measurement.", "The remaining notes are on the crystal's structure and ground state.", "r²SCAN puts the magnetic metals Cr, Fe and Co too low in energy beside many of their compounds, so one that has been made can seem unstable, most of all where that element is among its competing phases.", "r²SCAN can give a metal moments that are too large, or that the real one lacks, and can choose the wrong order."], "caution": "The crystal's structure or ground state is in some doubt; see the notes after the results.", "structure": {"cell": {"a": 3.348, "c": 9.393}, "sites": [["Sc", "1a", 0, 0, 0], ["Sc", "2g", 0, 0, 0.3201], ["Fe", "2h", 0.5, 0.5, 0.1417], ["Zn", "1d", 0.5, 0.5, 0.5]], "relaxed_in": "r²SCAN", "starting_structure": "a calculated one from the Alexandria database"}, "values": {"unscreened_plasma_energy_of_free_electrons_eV": 4.2, "least_unscreened_plasma_energy_over_polarisations_eV": 3.47, "polarisation_of_plasmon_and_onset": "across c", "lowest_plasmon_eV": 13.25, "interband_onset_eV": null, "reflectance_percent": {"450 nm": 42, "550 nm": 45, "633 nm": 51, "650 nm": 51}, "permittivity_at_633_nm": {"ε1": -1.6, "ε2": 15}, "interband_ε2": {"0.5 eV": 40, "0.75 eV": 30, "1 eV": 28, "1.25 eV": 21, "1.5 eV": 19, "2 eV": 14, "3 eV": 11, "5 eV": 8.6}, "plasmonic_quality_−ε1/ε2_at_633_nm": 0.11, "colour_CIELAB": {"L*": 73, "a*": 3, "b*": 5, "C*": 6}, "sunlight_absorbed_by_an_opaque_piece_percent": 45, "daylight_through_a_10_nm_film_percent": 35, "width_of_hyperbolic_range_eV": 0.0, "absorption_of_a_small_sphere_in_water_um2_per_um3": {"400 to 700 nm": 19, "700 to 1350 nm": 7.1}, "mean_interband_ε2_from_800_to_2500_nm": 27}, "ground_state": {"method": "r²SCAN", "program": "dft", "energy_above_hull_meV_per_atom": 130, "magnetic_order": "ferromagnetic", "kind_of_order_is_decided_in_this_method": false}, "notes_on_the_results": {"notes": ["The free electrons' plasma energy is 4.20 eV (4.5 across c and 3.5 along c). The plasmon is given for light polarised across c, where the crystal conducts best. That polarisation's ε₁ first rises through zero at 1.34 eV, but with an ε₂ of 16 that is too damped to count as a plasmon. The lowest zero that is sharp, or has little loss, is the plasmon at 13.25 eV.", "For light polarised across c, the ε₂ of the transitions between bands is already over 1 at 0.3 eV, the lowest energy that is looked at, so no onset is given. A clear window, in which it stays under 1 just above the plasmon, is looked for only where the plasmon lies under 5 eV.", "At 633 nm, depending on the polarisation, it reflects 53% across c and 46% along c, a contrast of 7 points.", "The absorption of a small sphere of it in water has no strong, clear peak between 0.5 and 5 eV, but rises to 61 μm² per μm³ by 5 eV. The sphere's plasmon needs ε₁ near −3.5 and a small ε₂.", "From 3.48 eV to 4.37 eV, ε₁ is negative for one polarisation and positive for another, and that is the widest of several such stretches. But to count as hyperbolic it has to be larger in size than ε₂ in both, and no such range is 0.05 eV wide. Within that stretch it comes nearest at 3.90 eV, where ε is −0.94 + 9.5i across c and 0.93 + 9.3i along c.", "The remaining notes are on the crystal's structure and ground state.", "The magnetic order is undecided, since the lowest states are too close to rank with confidence."]}, "run_times": {"this_property": ["r²SCAN single point with independent-particle optics (6 atoms, 968 k-points, 484-point k-mesh for the optics, 100 bands, k·p interpolation between the k-points, spin-polarised): 82 s on 4 vCPUs (Intel Xeon)."]}}